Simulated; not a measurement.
{"formula": "Hf7ZrO16", "space_group": "P1", "property": "lattice thermal conductivity", "of": {"temperature_K": 300}, "method": {"name": "the phonons' Boltzmann equation with three-phonon, four-phonon and isotope scattering, and wave-like tunnelling between branches, on forces from r²SCAN", "program": "The DFT code, phono3py 4.13 and FourPhonon 1.3, with our own scripts for the force constants", "known_error": "In our test of r²SCAN near 300 K on 44 crystals that are bonded in three dimensions, it lay typically 13% above single crystals' measured values and 50% above polycrystals', and one in ten was off by a factor of 2."}, "notes": ["The conductivity is the ordered model's. Scattering by disorder is left out, so the disordered alloy's may be several times lower, above all where it mixes unlike masses.", "The conductivity is a mean over directions, for the perfect lattice as it is at 0 K, whether or not that survives to this temperature.", "The force constants were fitted to the forces in 296 randomly displaced supercells, with Born charges found by perturbation theory with r²SCAN.", "The strongest bonds set the cubic forces' share, which says little of a loosely held atom.", "The carriers' medians are weighted by the heat that each mode carries, and that of the free path needn't be the product of the other two. These medians follow whichever modes still carry the heat, so more scattering can raise them.", "Branches are counted from the lowest at each wavevector.", "The phonons' mesh has 245 wavevectors, and a listed mode's share of the heat is that of all its equivalent wavevectors together. The modes nearest Γ also stand for the longer waves that the mesh misses, so their shares, and those of the lowest frequencies, depend on the mesh.", "Tunnelling between branches is in the conductivity, and is left out of the shares of the heat and of the medians.", "The grains' walls are taken to scatter every phonon. The values by axis within one grain have the bulk crystal's tunnelling.", "An element's sites are numbered in the order in which the structure lists them.", "Wavevectors q are in the reciprocal axes of the conventional cell.", "The values leave out spin–orbit coupling.", "The remaining notes are on the crystal's structure and ground state.", "The gap in r²SCAN is typically 20 to 30% too narrow, by our tests."], "values": {"conductivity_W_per_m_K": 9.1, "conductivity_by_axis_W_per_m_K": {"a": 9.4, "b": 9.2, "c": 8.3}, "principal_conductivities_W_per_m_K": [8.2, 9.1, 10], "isotopically_pure_conductivity_W_per_m_K": 9.1, "conductivity_in_100_nm_grains_W_per_m_K": 5.6, "conductivity_by_axis_within_one_100_nm_grain_W_per_m_K": {"a": 5.7, "b": 5.6, "c": 5.3}, "frequency_below_which_heat_is_carried_in_100_nm_grains_cm-1": {"50%": 81, "90%": 354}, "percent_of_heat_by_the_lowest_three_branches_in_100_nm_grains": 59, "lattice_thermal_diffusivity_mm2_per_s": 3.2, "isochoric_heat_capacity_MJ_per_m3_K": 2.81, "heat_carriers": {"median_free_path_nm": 62, "median_speed_km_per_s": 3.1, "median_lifetime_ps": 17, "percent_of_heat_capacity_that_carries_half_the_heat": 0.69}, "frequency_below_which_heat_is_carried_cm-1": {"50%": 63, "90%": 202}, "percent_of_heat_by_frequency_cm-1": {"0 to 50": 35, "50 to 100": 41, "100 to 150": 7, "150 to 200": 6, "200 to 250": 2, "250 to 300": 1, "300 to 350": 1, "350 to 400": 1, "over 400": 5}, "percent_of_heat_by_branch": {"1": 26, "2": 30, "3": 19, "4": 2, "5": 1, "6": 1, "7 to 72": 22}, "modes_that_carry_the_most_heat": [{"branch": 2, "at": "q = (0, 1/7, 0)", "equivalent_wavevectors": 2, "frequency_cm-1": 29, "speed_km_per_s": 3.6, "lifetime_ps": 100, "percent_of_heat": 3.2}, {"branch": 1, "at": "q = (1/7, 0, 0)", "equivalent_wavevectors": 2, "frequency_cm-1": 27, "speed_km_per_s": 3.3, "lifetime_ps": 110, "percent_of_heat": 3.0}, {"branch": 3, "at": "q = (1/7, −1/7, 0)", "equivalent_wavevectors": 2, "frequency_cm-1": 60, "speed_km_per_s": 6.1, "lifetime_ps": 33, "percent_of_heat": 3.0}, {"branch": 1, "at": "q = (0, 1/7, 0)", "equivalent_wavevectors": 2, "frequency_cm-1": 27, "speed_km_per_s": 3.3, "lifetime_ps": 120, "percent_of_heat": 3.0}, {"branch": 2, "at": "q = (1/7, 0, 0)", "equivalent_wavevectors": 2, "frequency_cm-1": 29, "speed_km_per_s": 3.5, "lifetime_ps": 97, "percent_of_heat": 3.0}, {"branch": 3, "at": "q = (1/7, 0, 0)", "equivalent_wavevectors": 2, "frequency_cm-1": 48, "speed_km_per_s": 5.9, "lifetime_ps": 24, "percent_of_heat": 2.0}, {"branch": 3, "at": "q = (0, 1/7, 0)", "equivalent_wavevectors": 2, "frequency_cm-1": 49, "speed_km_per_s": 5.9, "lifetime_ps": 24, "percent_of_heat": 2.0}, {"branch": 3, "at": "q = (1/7, 1/7, −1/5)", "equivalent_wavevectors": 2, "frequency_cm-1": 65, "speed_km_per_s": 6.0, "lifetime_ps": 19, "percent_of_heat": 1.9}], "heat_capacity_weighted_anharmonic_linewidth_percent_of_frequency": 1.7, "cubic_forces_at_classical_thermal_displacements_percent_of_harmonic": 12, "four_phonon_percent_of_heat_carrying_phonons_scattering": 3, "tunnelling_percent_of_conductivity": 7}, "structure": {"cell": {"a": 7.137, "b": 7.146, "c": 7.276, "alpha": 119.25, "beta": 119.16, "gamma": 90.33}, "sites": [["Hf", "1a", 0, 0, 0], ["Hf", "1a", 0.0167, 0.0165, 0.4999], ["Hf", "1a", 0.0326, 0.5323, 0.5653], ["Hf", "1a", 0.0493, 0.5493, 0.065], ["Hf", "1a", 0.4997, 0.4991, 0.0001], ["Hf", "1a", 0.5324, 0.0313, 0.5646], ["Hf", "1a", 0.5497, 0.0486, 0.0646], ["Zr", "1a", 0.5174, 0.5161, 0.5013], ["O", "1a", 0.0004, 0.8604, 0.6645], ["O", "1a", 0.1216, 0.3709, 0.7642], ["O", "1a", 0.1782, 0.928, 0.3012], ["O", "1a", 0.1861, 0.5481, 0.398], ["O", "1a", 0.3207, 0.1787, 0.1639], ["O", "1a", 0.3693, 0.7268, 0.8975], ["O", "1a", 0.389, 0.1384, 0.8005], ["O", "1a", 0.4096, 0.6602, 0.2634], ["O", "1a", 0.5011, 0.359, 0.6654], ["O", "1a", 0.6224, 0.8726, 0.7653], ["O", "1a", 0.6784, 0.4272, 0.2992], ["O", "1a", 0.6877, 0.0481, 0.3991], ["O", "1a", 0.8202, 0.6811, 0.1643], ["O", "1a", 0.8688, 0.2279, 0.8988], ["O", "1a", 0.8918, 0.6402, 0.802], ["O", "1a", 0.9104, 0.1598, 0.2646]], "relaxed_in": "r²SCAN", "starting_structure": "an ordered model of a disordered alloy, made by putting other elements into a structure from the Materials Project or the Crystallography Open Database and relaxing it with the learned potential PET-OMat"}, "ground_state": {"method": "r²SCAN", "program": "dft", "energy_above_hull_meV_per_atom": 20, "magnetic_order": "none"}, "notes_on_the_results": {"notes": ["The direction of the lowest principal value lies 9° from c.", "The conductivity would be 3% higher without four-phonon scattering, and unchanged in the relaxation-time approximation.", "Our own correction for the longest sound waves, which phono3py's mesh samples poorly, gives 17% of the conductivity.", "Tunnelling isn't calculated again for the mean values without four-phonon scattering, with one isotope of each element and in grains, but is held at 0.63 W/(m K).", "By the fitted force constants, the lowest optical mode at Γ is 105 cm⁻¹, with 97% of its kinetic energy on Hf (28% on Hf4 and 25% on Hf7); and the lowest mode of the waves that double the cell, at q = (0, 1/2, 0), is 77 cm⁻¹, with 93% of its kinetic energy on Hf (26% on Hf2 and 19% on Hf7).", "A separate calculation of its harmonic spectrum, by frozen waves, found no imaginary mode at its own wavevectors."]}, "run_times": {"this_property": ["Drawing of randomly displaced supercells: 9 s on 4 vCPUs (Intel Xeon).", "r²SCAN single point, 189 runs: from 17 s (96 atoms, 2 k-points) to 4.1 min (120 atoms, 4 k-points) on 4 vCPUs, summing to 2.6 h.", "r²SCAN single point, 111 runs: from 12 s (120 atoms, 2 k-points) to 2.0 min (120 atoms, 9 k-points) on 16 vCPUs, summing to 45 min.", "r²SCAN DFPT permittivity and Born charges with their ground state (24 atoms, 48 k-points, further k-points of its own for the field's response): 5 s on one H100 GPU.", "phono3py and FourPhonon, phonon Boltzmann transport with three-phonon scattering and randomly sampled four-phonon processes, after a fit of force constants to given forces (24 atoms, 245 three-phonon q-points): 2.4 h on 16 vCPUs (Intel Xeon).", "Together these used 60 vCPU-hours and 5 s of an H100."]}}